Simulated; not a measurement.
{"formula": "TlNi2IrO6", "space_group": "R3", "property": "Mössbauer parameters", "of": {"nucleus": "193Ir"}, "method": {"name": "r²SCAN", "program": "dft", "known_error": "These runs use the DFT code's usual PAW data, as the ground state did."}, "notes": ["The hyperfine field rests on the calculated magnetic order, leaves out its orbital and dipolar parts, which can be as large, and isn't given as a value. It has hardly been tested at this nucleus, and may be several times off.", "Spin–orbit coupling is left out, which can move the gradients at and beside Tl and Ir. In our tests it moved some heavy elements' by next to nothing, and Bi's in Bi₂Se₃ by over half.", "The gradients are those of the magnetic state, whose order, uneven filling of the orbitals or slight distortion can give a site a gradient or an asymmetry that the structure's symmetry forbids.", "The gradient at Ir depends on how its open d shell is filled, which spin–orbit coupling, left out here, can change. In our tests on four salts of Fe with nearly degenerate d orbitals, the splittings were mostly 1.6 to 3 times too large.", "The remaining notes are on the crystal's structure and ground state.", "The magnetic orders were compared without spin–orbit coupling, which is strong on Ir, and can change which is lowest.", "r²SCAN+U can choose the wrong magnetic order, or give one to a crystal that really has none."], "caution": "The crystal's structure or ground state is in some doubt; see the notes after the results.", "values": {"sites": {"Ir": {"isomer_shift_mm_per_s": -0.31, "quadrupole_splitting_mm_per_s": 0.82, "Vzz_1e21_V_per_m2": 5.31, "asymmetry": 0, "Vzz_axis": "along c", "contact_hyperfine_field_T": null}}}, "structure": {"cell": {"a": 5.266, "c": 13.99}, "sites": [["Tl", "3a", 0, 0, 0], ["Ni", "3a", 0, 0, 0.2132], ["Ni", "3a", 0, 0, 0.728], ["Ir", "3a", 0, 0, 0.5242], ["O", "9b", 0.0022, 0.3449, 0.7928], ["O", "9b", 0.0724, 0.7085, 0.2835]], "relaxed_in": "r²SCAN+U (U = 2.4 eV on Ni)", "starting_structure": "a calculated one from the Alexandria database"}, "ground_state": {"method": "r²SCAN+U", "program": "dft", "energy_above_hull_meV_per_atom": 84, "magnetic_order": "ferrimagnetic"}, "notes_on_the_results": {"notes": ["The parameters are for atoms at rest. Velocities are for the γ ray of 73 keV. They are calculated without the U, on the structure and in the magnetic order that r²SCAN+U gave. The splitting has the sign of eQVzz, for the ground level's tabulated quadrupole moment Q of +751 mb (Stone, IAEA, INDC(NDS)-0833, 2021).", "At Ir the calculation gives a contact hyperfine field of +44.2 T, counted as positive along the crystal's net spin moment.", "By Löwdin's projections in the DFT code, Ir's d orbitals hold 6.82 electrons, and dxy + dx²−y² − (dxz + dyz)/2 − dz² is +0.01, with z along the axis of Vzz. These counts move charge from anions to cations, so they compare only between sites with like neighbours, and to about 0.03 electron. A positive imbalance makes Vzz more positive, but uneven p orbitals, which aren't counted, often outweigh it.", "The isomer shift is against Ir metal, from the density at the nucleus by a straight line that is fitted to the measured shifts of 7 sites. So few sites make the known error itself unsure, and five of them are complex ions, which we calculated in salts of our own choice.", "The remaining notes are on the crystal's structure and ground state.", "The Ir ions lie on a symmetry axis and, by a rough count from the net moment, may have their d level partly filled, and no run started from a Jahn–Teller distortion that alternates from ion to ion. So r²SCAN+U could have missed a gap that needs such a distortion, or an order of the orbitals or charges.", "The electrons with a U may settle in several states, and this is the lowest that a search found in this cell.", "The crystal comes out as a metal with its U, which suits insulators: a U favours moments, and an order of charges or orbitals that would open a gap can be missed.", "We don't give the band gap with spin–orbit coupling, which is in doubt."]}, "run_times": {"this_property": ["r²SCAN single point with electric field gradients (10 atoms, 3,584 k-points, spin-polarised): 1.8 min on 16 vCPUs (Intel Xeon).", "r²SCAN single point with electric field gradients on a coarser k-mesh as a check (10 atoms, 12×12×12 k-mesh, spin-polarised): 67 s on 16 vCPUs (Intel Xeon).", "r²SCAN single point (10 atoms, 98 k-points, spin-polarised): 53 s on 4 vCPUs (Intel Xeon).", "r²SCAN single point, 2 runs (10 atoms, 800 k-points, spin-polarised): 31 to 54 s each on 16 vCPUs.", "Together these used 73 vCPU-minutes."]}}